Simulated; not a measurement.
{"formula": "K4U3PuO12", "space_group": "Im-3m", "property": "refractive index and optical absorption", "method": {"name": "r²SCAN+U by independent particles, moved to HSE06's gap, without excitons, local fields, phonons or spin–orbit coupling", "program": "dft", "known_error": "We have no test on magnets, and in our tests on 54 other crystals with direct gaps over 1.2 eV, it missed the refractive index measured below the gap by 3% on average."}, "notes": ["Spin–orbit coupling, which is left out, splits a partly filled f shell, and may change the gap and this spectrum markedly.", "The onsets share the error of HSE06's gap. We have no test on such magnets, and in our tests on four magnetic dioxides of actinides HSE06 missed the measured gap by 0.3 eV on average.", "The remaining notes are on the crystal's structure and ground state.", "A partly filled 5f shell has several states in r²SCAN, and a calculation can end in one that is up to 0.1 eV per atom above the lowest, with another gap and another ranking of the magnetic orders.", "The ground state's moments on uranium and plutonium are the spins alone, without the orbital moments that spin–orbit coupling brings. The real moments on uranium and plutonium, and their order, may be quite different, or they may vanish.", "r²SCAN puts the filled 5f levels of plutonium too high and the empty ones too low, so the real gap may be much wider than r²SCAN's, as it was by 1.5 to 2 eV in our tests of three dioxides.", "r²SCAN+U can choose the wrong magnetic order, or give one to a crystal that really has none."], "caution": "Some of these results are doubtful; see the notes after them.", "values": {"refractive_index_at_long_wavelengths": 2.05, "electronic_permittivity": 4.2, "refractive_index_at_589_nm": 2.11, "abbe_number": null, "onset_of_direct_absorption_at_1_per_μm_eV": 3.49, "onset_above_band_gap_eV": 1.29, "onset_of_direct_absorption_at_10_per_μm_eV": 4.22, "direct_absorption_at_589_nm_per_μm": 0, "efficiency_of_an_ideal_solar_cell_0.5_μm_thick_by_direct_absorption_percent": 0.6}, "structure": {"cell": {"a": 8.591}, "sites": [["K", "8c", 0.25, 0.25, 0.25], ["U", "6b", 0, 0.5, 0.5], ["Pu", "2a", 0, 0, 0], ["O", "12d", 0.25, 0, 0.5], ["O", "12e", 0.2492, 0, 0]], "relaxed_in": "r²SCAN+U (U = 1 eV on uranium)", "starting_structure": "a calculated one from the Alexandria database"}, "ground_state": {"method": "r²SCAN+U", "program": "dft", "energy_above_hull_meV_per_atom": 26, "magnetic_order": "antiferromagnetic"}, "notes_on_the_results": {"notes": ["Every transition is moved up by 1.34 eV, which makes the least direct gap 2.20 eV, as in HSE06. That is also its band gap. The calculated cell, of 40 atoms, is nearly 8 copies of a smaller one, whose bands it folds together, so the least direct gap here may be an indirect gap of that smaller cell.", "The transition across r²SCAN+U's least direct gap is forbidden or nearly so: its Kane energy 2|p|²/m is under 0.01 eV. The first transition at that point whose mean Kane energy is 1 eV or more lies 1.98 eV higher.", "Direct absorption that is under 1 per μm, but can still matter in a thick piece, begins at the least direct gap of 2.20 eV.", "Up to 9 eV, the mean ε₂, smoothed by 0.1 eV, has peaks of 3.3 at 4.8 eV, 4.5 at 6.1 eV and 6.9 at 7.2 eV.", "The index rises by 0.0538 from 656 to 486 nm, for an Abbe number of 20.7, which doesn't count, since the crystal absorbs at or near those wavelengths.", "Sunlight (AM1.5G) offers 10.7 mA/cm² above the band gap of 2.20 eV, of which a film 500 nm thick on a mirror, with no reflection at its front, absorbs 0.3. With only the radiative loss of a perfect absorber with that gap, a film's efficiency would be 0.6%. That is as uncertain as the absorption near the edge.", "The shift exceeds the gap that it corrects, so the strength of the absorption near the edge is uncertain. Where that absorption is strong, the index is uncertain too, even at long wavelengths. In a magnet one shift for all transitions is crude, and those within an ion's own shell, which colour many such crystals, are missing. With uranium and Pu, spin–orbit coupling could lower the edge by anything from almost nothing to about 1.2 eV, and no value from this spectrum is corrected for that. If p, d or f levels of uranium and Pu form a band edge, spin–orbit coupling mixes them, which can brighten a weak or forbidden transition, though not one that parity forbids. r²SCAN+U misplaces the f levels of uranium and Pu, so the transitions from or to them are unreliable.", "The remaining notes are on the crystal's structure and ground state.", "The ground state's band edges weren't searched for again with spin–orbit coupling, so its gap with that may be too wide."]}, "run_times": {"this_property": ["HSE06 single point with band energies, 2 runs (40 atoms, 3×3×3 k-mesh, bands at 3 k-points, spin-polarised): 7.4 to 28 min each on 32 vCPUs (Intel Xeon).", "PBEsol+U single point, 4 runs (40 atoms, 4 k-points, spin-polarised): 21 to 60 s each on 4 vCPUs, summing to 2.2 min.", "PBEsol+U search for the lowest filling of the orbitals (40 atoms, 4 k-points, spin-polarised, light settings): 8.1 min on 4 vCPUs (AMD EPYC).", "HSE06 single point with band energies, with its SCF unconverged, 2 runs (40 atoms, 3×3×3 k-mesh, bands at 3 k-points, spin-polarised): 3.5 to 11 min each on 32 vCPUs.", "r²SCAN+U single point with independent-particle optics, 2 runs (40 atoms, 54 k-points, spin-polarised): 62 s (1 k-point for the optics, 149 empty bands) and 18 min (226 empty bands, k·p interpolation between the k-points) on 16 vCPUs.", "Together these used 32 vCPU-hours."]}}